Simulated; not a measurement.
{"formula": "Nb3Te", "space_group": "Pm-3n", "property": "surface energy and work function", "of": {"face": "(1 1 1)", "termination": "half a plane of Nb, with Te at 0.76 Å beneath it as cut"}, "method": {"name": "r²SCAN on a slab", "program": "dft", "known_error": "In our r²SCAN tests, work functions were 0.2 eV too low on average and up to 0.7 (37 faces of 16 crystals), and five elements' mean surface energies within 21% of measurement; compounds' are untested."}, "notes": ["The surface stress is rough: in our test on one face of a metal, it went from 0.8 to 1.9 N/m with the mesh and the thickness.", "The cut leaves half of one plane on each side, and a face that ends in a whole plane can have very different values.", "The cut breaks 31.2 Nb–Nb (2.63 to 3.23 Å) and 25.0 Nb–Te (2.95 Å) bonds per nm², for the two new faces together.", "The slab is bare and stoichiometric. A learned potential (PET-OMat) chose its cut and starting positions, from which r²SCAN relaxed it. A reconstruction may have been missed, and no other thickness was tried.", "The values leave out spin–orbit coupling.", "The remaining notes are on the crystal's structure and ground state.", "The measured crystal that matches it was made under high pressure, and may be only metastable at normal pressure."], "structure": {"cell": {"a": 5.269}, "sites": [["Nb", "6c", 0.25, 0, 0.5], ["Te", "2a", 0, 0, 0]], "relaxed_in": "r²SCAN", "starting_structure": "a measured one from the Crystallography Open Database", "slab": {"atoms": 64, "thickness_A": 12.2, "surface_cell": {"a": 7.45, "b": 12.91, "gamma": 90.0}}}, "values": {"surface_energy_J_per_m2": 1.85, "work_function_eV": 3.65, "tensile_surface_stress_averaged_over_directions_N_per_m": 1.8, "outer_atoms_move_out_from_slab_middle_A": {"Nb": -0.23}}, "ground_state": {"method": "r²SCAN", "program": "dft", "energy_above_hull_meV_per_atom": 29, "magnetic_order": "none"}, "notes_on_the_results": {"notes": ["Another cut of this face gives 1.87 J/m², as the mean of its two sides.", "Another cut of this face gives 1.87 J/m²."]}, "run_times": {"this_property": ["The learned potential PET-OMat, first guess at the structure, which DFT may not use (8 atoms): 7 s on 4 vCPUs (Intel Xeon).", "The learned potential PET-OMat, screening and relaxations of candidate slabs, 3 runs (at most 112 atoms): from 36 s (1 face) to 2.0 min (8 faces) on 16 vCPUs (AMD EPYC), summing to 3.5 min.", "r²SCAN relaxation in a fixed cell, 7 runs (cell with vacuum): from 87 s (24 atoms, 35 k-points, 5 steps) to 18 min (64 atoms, 15 k-points, 6 steps) on 16 vCPUs, summing to 48 min.", "r²SCAN single point, 9 runs: from 31 s (16 atoms, 832 k-points) to 9.9 min (64 atoms, 40 k-points, cell with vacuum) on 16 vCPUs, summing to 29 min.", "r²SCAN single point, 3 runs (8 atoms): from 13 s (1,573 k-points) to 39 s (1,584 k-points) on 4 vCPUs (AMD EPYC), summing to 86 s.", "Together these used 22 vCPU-hours.", "These runs were for 7 cuts of its faces together."]}}